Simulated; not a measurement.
{"material": "amorphous Y₀.₆B₀.₄O₁.₅ on Si", "family": "amorphous insulators on silicon, germanium and other cubic channels", "design": {"channel": "Si", "host": "Y", "guest": "B", "share": 0.4, "nitrogen": 0}, "what": "one cell of amorphous Y₀.₆B₀.₄O₁.₅", "formula": "Y26B18O66", "method": "Quenched from the melt with the learned potential PET-MAD, which also gave the vibrations, and relaxed with its cell in r²SCAN (our DFT code). The gap with vibrations is from one snapshot, so its difference from the gap at rest is noisy. A gap is at Γ. It passes over one filled level for every 20 anions, and up to as many empty ones that are spread over fewer than ten atoms. The optical permittivity is from r²SCAN in VASP.", "check_against_measurements": {"summary": "This method failed its check, against internal photoemission from one group on 12 channels and photoemission from seven groups on silicon. Between channels, a change in the insulator's conduction edge over the channel's valence edge was 0.68 eV off (root mean square), where 0.5 was allowed and predicting no change gives 0.70. A change of insulator was 0.69 eV off for electrons, against 0.64, and 0.87 for holes, against 0.92. Without silica, both were about twice as far off as predicting no change. Against internal photoemission, the conduction edges of insulators other than silica lay 0.5 eV too low on silicon, on average, and 0.5 eV too high on germanium. Barriers for holes were 0.7 eV too high on average, and Al₂O₃'s and HfO₂'s on silicon 0.9 to 2.3 eV too high. Nine of the alloy channels weren't compared, SiGe among them. The channel's gap, which the barrier for electrons subtracts, is unchecked, as are the density, the permittivity and the bonds.", "properties": {}}, "caveats": ["By our own rule, a cell is partly crystallised if its cations' strongest Bragg peak is over half a perfect crystal's. Glassy ones have 0.15 to 0.4 of it, and some lie between.", "The hybrid's gaps of these glasses can miss those of real films by about 2 eV either way. Silica's is 9.9 eV against a measured 8.9 (Afanas'ev and Stesmans, 2000)."], "quench_ps": 13.8, "partly_crystallised": false, "density_g_cm3": 4.123, "optical_permittivity_zz": 3.216, "gap_ev": {"r2scan": 4.828, "hse06": 5.904, "dielectric_dependent_pbe0": 7.223, "dielectric_dependent_pbe0_with_vibrations": 6.932}, "cations": {"B": {"anions_around": 3.0, "median_bond_angstrom": 1.37}, "Y": {"anions_around": 7.115, "median_bond_angstrom": 2.34}}, "largest_force_left_ev_angstrom": 0.036, "structure_from_learned_potential": {"lattice_angstrom": [[11.302, 0.0, 0.0], [0.0, 11.302, 0.0], [0.0, 0.0, 11.302]], "sites_fractional": [["Y", 0.1755, 0.6776, 0.5215], ["O", 0.5489, 0.9992, 0.8273], ["O", 0.4774, 0.835, 0.3374], ["Y", 0.8811, 0.0225, 0.7813], ["B", 0.1569, 0.3192, 0.144], ["Y", 0.2969, 0.1769, 0.6336], ["O", 0.5322, 0.467, 0.3981], ["Y", 0.9892, 0.5509, 0.0884], ["B", 0.2247, 0.5961, 0.2497], ["O", 0.1799, 0.6999, 0.7534], ["B", 0.526, 0.8104, 0.2338], ["O", 0.5895, 0.5434, 0.0119], ["Y", 0.1992, 0.9131, 0.7286], ["B", 0.4473, 0.9582, 0.7812], ["B", 0.1459, 0.9718, 0.487], ["B", 0.4498, 0.1452, 0.3563], ["O", 0.892, 0.2102, 0.467], ["Y", 0.7046, 0.6851, 0.0986], ["B", 0.3836, 0.3047, 0.8254], ["O", 0.3335, 0.9939, 0.1273], ["O", 0.771, 0.2716, 0.2533], ["O", 0.0117, 0.3535, 0.6872], ["O", 0.788, 0.0321, 0.5095], ["Y", 0.9249, 0.8944, 0.4736], ["O", 0.0768, 0.0088, 0.3961], ["O", 0.8969, 0.7307, 0.0973], ["B", 0.0831, 0.7678, 0.2575], ["O", 0.3894, 0.0094, 0.6888], ["O", 0.7788, 0.6728, 0.8329], ["O", 0.5658, 0.571, 0.7194], ["O", 0.6709, 0.2719, 0.5561], ["O", 0.2906, 0.5291, 0.176], ["O", 0.1685, 0.3865, 0.5621], ["Y", 0.8028, 0.1332, 0.1025], ["Y", 0.729, 0.474, 0.8874], ["Y", 0.1513, 0.0657, 0.2226], ["O", 0.6828, 0.354, 0.742], ["O", 0.7406, 0.1564, 0.7276], ["O", 0.9883, 0.1592, 0.1825], ["O", 0.5415, 0.15, 0.2757], ["B", 0.7383, 0.8991, 0.2749], ["O", 0.2502, 0.021, 0.5151], ["O", 0.9593, 0.2652, 0.8657], ["O", 0.2666, 0.3131, 0.8037], ["Y", 0.5972, 0.1882, 0.8694], ["Y", 0.9604, 0.3029, 0.3107], ["O", 0.1585, 0.0113, 0.0078], ["O", 0.1391, 0.6703, 0.2002], ["Y", 0.4296, 0.1859, 0.114], ["O", 0.9412, 0.4953, 0.2837], ["B", 0.6281, 0.5384, 0.3871], ["O", 0.8859, 0.0144, 0.975], ["O", 0.593, 0.0898, 0.0421], ["B", 0.0711, 0.4342, 0.6222], ["O", 0.7902, 0.8161, 0.3462], ["O", 0.9633, 0.0608, 0.6077], ["Y", 0.4365, 0.9132, 0.5091], ["O", 0.7621, 0.8658, 0.7641], ["O", 0.0928, 0.3821, 0.065], ["O", 0.4565, 0.2669, 0.733], ["O", 0.6706, 0.8112, 0.9509], ["O", 0.2433, 0.581, 0.3676], ["O", 0.8813, 0.7248, 0.5714], ["B", 0.1925, 0.6537, 0.8684], ["O", 0.3908, 0.8603, 0.8355], ["O", 0.6784, 0.5744, 0.281], ["O", 0.4382, 0.3245, 0.9329], ["O", 0.0345, 0.7438, 0.3666], ["O", 0.9246, 0.4772, 0.8342], ["Y", 0.6671, 0.4023, 0.1573], ["Y", 0.5117, 0.9183, 0.0056], ["Y", 0.4045, 0.6869, 0.7223], ["Y", 0.5431, 0.4189, 0.6015], ["O", 0.692, 0.5663, 0.4892], ["O", 0.1054, 0.8736, 0.5539], ["B", 0.8835, 0.1101, 0.5332], ["Y", 0.6922, 0.7035, 0.6385], ["O", 0.2284, 0.2285, 0.0991], ["B", 0.7372, 0.7903, 0.8536], ["O", 0.774, 0.0125, 0.2632], ["B", 0.7075, 0.2571, 0.6704], ["O", 0.3425, 0.1854, 0.3136], ["O", 0.0855, 0.8722, 0.2003], ["O", 0.469, 0.3719, 0.1671], ["B", 0.2833, 0.4305, 0.5694], ["Y", 0.6945, 0.157, 0.3969], ["O", 0.7068, 0.2954, 0.9963], ["B", 0.9618, 0.3653, 0.8], ["O", 0.3169, 0.5373, 0.6096], ["O", 0.3485, 0.0856, 0.9442], ["Y", 0.0052, 0.8669, 0.0132], ["O", 0.3128, 0.7869, 0.5839], ["O", 0.1562, 0.3338, 0.2658], ["O", 0.0447, 0.5503, 0.6098], ["O", 0.0142, 0.8671, 0.8116], ["Y", 0.4074, 0.5053, 0.0255], ["O", 0.3026, 0.6131, 0.8976], ["O", 0.1654, 0.0977, 0.7537], ["O", 0.4901, 0.7522, 0.1345], ["Y", 0.1399, 0.2042, 0.9121], ["Y", 0.8591, 0.6302, 0.384], ["B", 0.2798, 0.0243, 0.0214], ["O", 0.0907, 0.656, 0.9363], ["O", 0.5407, 0.8023, 0.6242], ["O", 0.4769, 0.1092, 0.4682], ["Y", 0.3492, 0.3961, 0.3197], ["O", 0.6441, 0.8591, 0.204], ["O", 0.8054, 0.5117, 0.0662], ["O", 0.3634, 0.3507, 0.5242], ["Y", 0.9724, 0.6738, 0.7569]]}, "structure_after_r2scan": {"lattice_angstrom": [[11.292, -0.211, 0.368], [-0.211, 11.133, 0.338], [0.368, 0.338, 11.438]], "sites_fractional": [["Y", 0.1709, 0.6724, 0.525], ["O", 0.5507, 0.9926, 0.8055], ["O", 0.487, 0.8571, 0.3371], ["Y", 0.9112, 0.0296, 0.772], ["B", 0.1709, 0.3153, 0.1472], ["Y", 0.2671, 0.1817, 0.6641], ["O", 0.5412, 0.4464, 0.3864], ["Y", 0.9711, 0.5496, 0.0869], ["B", 0.2195, 0.5931, 0.2553], ["O", 0.1778, 0.696, 0.7491], ["B", 0.5392, 0.8252, 0.2371], ["O", 0.5696, 0.5624, 0.0122], ["Y", 0.1958, 0.904, 0.7346], ["B", 0.4434, 0.9543, 0.774], ["B", 0.1478, 0.9715, 0.5018], ["B", 0.4759, 0.1536, 0.3349], ["O", 0.9013, 0.2183, 0.4463], ["Y", 0.699, 0.6897, 0.0915], ["B", 0.3735, 0.2999, 0.8341], ["O", 0.3411, 0.0011, 0.1218], ["O", 0.7891, 0.2785, 0.2281], ["O", 0.0253, 0.3464, 0.7582], ["O", 0.7971, 0.0326, 0.4984], ["Y", 0.9306, 0.8904, 0.4785], ["O", 0.0998, 0.9963, 0.3982], ["O", 0.8967, 0.7313, 0.1003], ["B", 0.0898, 0.7689, 0.261], ["O", 0.3803, 0.0136, 0.6921], ["O", 0.7584, 0.6758, 0.8229], ["O", 0.5554, 0.5622, 0.7152], ["O", 0.6835, 0.2726, 0.5541], ["O", 0.2864, 0.5279, 0.1826], ["O", 0.168, 0.368, 0.6045], ["Y", 0.7937, 0.1516, 0.0791], ["Y", 0.6902, 0.4759, 0.8868], ["Y", 0.1679, 0.0662, 0.2221], ["O", 0.6734, 0.3494, 0.7378], ["O", 0.7642, 0.1656, 0.727], ["O", 0.0125, 0.1521, 0.156], ["O", 0.5691, 0.192, 0.2536], ["B", 0.7509, 0.9037, 0.2752], ["O", 0.2399, 0.0319, 0.5425], ["O", 0.9186, 0.2915, 0.9346], ["O", 0.2543, 0.2936, 0.8323], ["Y", 0.5882, 0.1797, 0.853], ["Y", 0.9704, 0.3052, 0.2803], ["O", 0.1752, 0.0161, 0.0049], ["O", 0.1465, 0.6765, 0.2034], ["Y", 0.4478, 0.1931, 0.1008], ["O", 0.9405, 0.4992, 0.2793], ["B", 0.6284, 0.5346, 0.381], ["O", 0.91, 0.0428, 0.9642], ["O", 0.605, 0.0747, 0.0252], ["B", 0.076, 0.422, 0.6681], ["O", 0.8057, 0.8267, 0.3505], ["O", 0.9722, 0.0696, 0.5866], ["Y", 0.4402, 0.9243, 0.5082], ["O", 0.7832, 0.8732, 0.7467], ["O", 0.0905, 0.3834, 0.0931], ["O", 0.4396, 0.2672, 0.7332], ["O", 0.6841, 0.8277, 0.9422], ["O", 0.2301, 0.57, 0.3728], ["O", 0.8799, 0.7076, 0.5675], ["B", 0.1826, 0.6301, 0.857], ["O", 0.3857, 0.8504, 0.8318], ["O", 0.6843, 0.5796, 0.2765], ["O", 0.4407, 0.3319, 0.9243], ["O", 0.0415, 0.7415, 0.3737], ["O", 0.8837, 0.4815, 0.8287], ["Y", 0.6519, 0.3998, 0.1684], ["Y", 0.5088, 0.9116, 0.9929], ["Y", 0.3966, 0.6813, 0.7126], ["Y", 0.5424, 0.4098, 0.5975], ["O", 0.6771, 0.5675, 0.484], ["O", 0.0985, 0.8679, 0.571], ["B", 0.8908, 0.1141, 0.5158], ["Y", 0.687, 0.7024, 0.6335], ["O", 0.2435, 0.2406, 0.0857], ["B", 0.7409, 0.7995, 0.8399], ["O", 0.7743, 0.0229, 0.254], ["B", 0.7191, 0.261, 0.6664], ["O", 0.3634, 0.1702, 0.3011], ["O", 0.0846, 0.8761, 0.2013], ["O", 0.4556, 0.3769, 0.1624], ["B", 0.2808, 0.4231, 0.5764], ["Y", 0.7083, 0.1632, 0.3877], ["O", 0.6612, 0.2995, 0.0038], ["B", 0.9363, 0.3747, 0.8436], ["O", 0.3156, 0.5336, 0.6035], ["O", 0.3776, 0.0852, 0.9338], ["Y", 0.0035, 0.8871, 0.0238], ["O", 0.3111, 0.7869, 0.5734], ["O", 0.1718, 0.3048, 0.2697], ["O", 0.049, 0.5351, 0.6377], ["O", 0.0135, 0.8535, 0.8322], ["Y", 0.3918, 0.4992, 0.0222], ["O", 0.2921, 0.5943, 0.885], ["O", 0.1211, 0.0869, 0.7751], ["O", 0.4975, 0.7712, 0.1427], ["Y", 0.0973, 0.2003, 0.947], ["Y", 0.8584, 0.6326, 0.3776], ["B", 0.2956, 0.0315, 0.0145], ["O", 0.0772, 0.6106, 0.9205], ["O", 0.5401, 0.8072, 0.619], ["O", 0.5091, 0.1095, 0.4412], ["Y", 0.3459, 0.3885, 0.3217], ["O", 0.6651, 0.8488, 0.211], ["O", 0.7865, 0.5145, 0.0573], ["O", 0.3552, 0.3443, 0.5244], ["Y", 0.9595, 0.6691, 0.7623]]}, "run_times": ["r²SCAN and HSE06 on the channel's crystal in our DFT code (8 atoms): 26 s on 16 vCPUs (Intel Xeon).", "melt, quench and vibrations of the glass with PET-MAD, 6 runs (110 atoms): 1,364 to 1,529 s each on 4 vCPUs (Intel Xeon).", "r²SCAN relaxation of the glass in our DFT code, 6 runs (110 atoms): 277 to 984 s each on 16 vCPUs (AMD EPYC, Intel Xeon).", "levels of the glass in our DFT code, once with HSE06 and twice with dielectric-dependent PBE0, 6 runs (110 atoms): 266 to 336 s each on 16 vCPUs (AMD EPYC).", "melt and quench of the insulator on the channel with PET-MAD, 10 runs (224 atoms): 528 to 1,653 s each on 16 vCPUs (AMD EPYC, Intel Xeon).", "r²SCAN relaxation of the stack in our DFT code, 10 runs (224 atoms): 111 to 186 s each on 16 vCPUs (AMD EPYC, Intel Xeon)."]}